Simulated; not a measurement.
{"formula": "LaSmCr2O8", "space_group": "I-4m2", "property": "relaxed structure and formation energy", "method": {"name": "r²SCAN+U (U = 1 eV on Cr)", "program": "our DFT code", "known_error": "On oxides and halides with a U in our tests, it missed measured formation enthalpies by 0.03 eV per atom and volumes by 1% on average."}, "notes": ["A learned potential took the relaxation's first steps, and DFT finished it. No distortion of lower symmetry was looked for, except any that an order of spins or orbitals brings, so the crystal may be unstable against one.", "The hull is built from a list of measured and predicted phases of these elements, in the same method. Most of those were relaxed by a learned potential and then loosely by DFT, which in a few left the potential's cell as it was.", "The energies of the metals with a U, and of O₂, F₂ and Cl₂, each have a shift that is fitted to measured formation enthalpies.", "A label such as Cr1 counts that element's sites, in the structure's order.", "Our list of phases has no other structure of this formula, so none was compared.", "Sm is calculated as trivalent, with its 4f electrons held in the core, so their moment and levels are left out. Its PAW file is pslibrary's, regenerated with an added f projector that was set by agreement with VASP.", "r²SCAN+U can choose the wrong magnetic order, or give one to a crystal that really has none."], "caution": "Some of these results are doubtful; see the notes after them.", "structure": {"cell": {"a": 7.335, "c": 6.425}, "sites": [["La", "2a", 0, 0, 0], ["Sm", "2c", 0, 0.5, 0.25], ["Cr", "2b", 0, 0, 0.5], ["Cr", "2d", 0, 0.5, 0.75], ["O", "8i", 0.1792, 0, 0.6676], ["O", "8i", 0.3259, 0, 0.0762]], "relaxed_in": "r²SCAN+U (U = 1 eV on Cr)", "before_relaxation": {"source": "a calculated one from the Alexandria database", "space_group": "I-4m2", "cell": {"a": 7.44, "c": 6.465}, "sites": [["La", "2a", 0, 0, 0], ["Sm", "2c", 0, 0.5, 0.25], ["Cr", "2b", 0, 0, 0.5], ["Cr", "2d", 0, 0.5, 0.75], ["O", "8i", 0.1828, 0, 0.6651], ["O", "8i", 0.3222, 0, 0.0789]]}}, "values": {"formation_energy_eV_per_atom": -2.772, "energy_above_hull_meV_per_atom": 10, "band_gap_eV": 0.42, "gap_is_direct": false, "least_direct_gap_eV": 0.46, "density_g_per_cm3": 5.01, "volume_Å3_per_atom": 14.4, "magnetic_order_without_4f_moments": "ferrimagnetic", "kind_of_order_is_decided_in_this_method": true, "net_moment_without_4f_moments_μB_per_formula_unit": 0.0, "dimensions_of_bonding": 3, "is_polar": false, "nearest_neighbours_Å": {"Cr–O": 1.7, "Sm–O": 2.41, "La–O": 2.44}, "neighbours": {"La": "8 O (4 at 2.44 and 4 at 2.51 Å)", "Sm": "8 O (4 at 2.41 and 4 at 2.45 Å) [distorted SmO₈ triangular dodecahedron]", "Cr1": "4 O at 1.70 Å [CrO₄ tetrahedron, angles 101 to 114°]", "Cr2": "4 O at 1.70 Å [CrO₄ tetrahedron, angles 98 to 116°]", "O1": "1 Cr at 1.70 Å, 1 Sm at 2.41 Å and 1 La at 2.51 Å", "O2": "1 Cr at 1.70 Å, 1 La at 2.44 Å and 1 Sm at 2.45 Å"}, "shortest_distances_of_other_pairs_Å": {"La–Cr": 3.21, "Sm–Cr": 3.21}, "lowest_mixture_of_other_formulas": [{"formula": "LaCrO4", "space_group": "P2_1/c", "share_of_atoms": 0.5, "formation_energy_eV_per_atom": -2.789, "structure_is_from": "the Materials Project"}, {"formula": "SmCrO4", "space_group": "I4_1/amd", "share_of_atoms": 0.5, "formation_energy_eV_per_atom": -2.776, "structure_is_from": "the Materials Project"}], "energy_above_that_mixture_meV_per_atom": 10}, "notes_on_the_results": {"notes": ["The formation energy is relative to double hcp La, rhombohedral Sm, Cr's fitted energy and O₂'s fitted energy.", "Holding 4f in the core leaves false steps in formation energy from one lanthanide to the next. In our tests against measurement, and relative to La₂O₃, the sesquioxides in plain r²SCAN are bound too weakly by 0.4 eV for each Pr, 0.25 for Nd and 0.1 to 0.2 for Sm, Gd or Lu, and too strongly by up to 0.1 for Tb to Er and 0.2 for Tm. The energy above the hull mostly cancels these steps. A frozen 4f shell overstates the lanthanides' contraction. In our r²SCAN tests against measured cells, insulators' volumes were typically 2% too large with Pr or Nd and 1 to 2% too small with Dy to Tm, against 0.5% too large with Y, La or Lu.", "Its opposed Cr moments are equal, as in an antiferromagnet, and it counts as ferrimagnetic only because no symmetry relates their sites.", "Occupations of the d shells' natural orbitals, out of 1 for each spin, with U = 1 eV on Cr: Cr1, majority 0.96, 0.42 × 2, 0.41, 0.37 and minority 0.38 × 2, 0.35, 0.33, 0.26; Cr2, majority 0.96, 0.43 × 2, 0.39, 0.36 and minority 0.39 × 2, 0.34, 0.32, 0.27.", "The electrons with a U may settle in several states, and this is the lowest that a search found in this cell.", "The band gap runs from the top of the valence bands at the zone-boundary point k = (1, 0, 0) in the spin of the positive moments to the bottom of the conduction bands at the zone-boundary point k = (1, 0, 0) in the other. The least direct gap within one spin lies at the zone-boundary point k = (1, 0, 0). Here k is in the reciprocal axes of the conventional cell.", "In our tests on oxides of tetravalent or pentavalent Cr, so narrow a gap in r²SCAN with a U was typically a quarter of HSE06's. So it may be several times too narrow, though the only one that we could set against measurement was too wide."]}, "run_times": {"relaxation_and_ground_state": ["The learned potential PET-OMat, first guess at the structure, which DFT may not use (12 atoms): 10 s on 4 vCPUs (AMD EPYC).", "Our DFT code, r²SCAN+U single point, 17 runs: from 8 s (12 atoms, 3×3×3 k-mesh, spin-polarised, light settings) to 85 s (24 atoms, 48 k-points, spin-polarised, light settings) on 4 vCPUs, summing to 11 min.", "Our DFT code, r²SCAN+U single point, 8 runs (spin-polarised): from 12 s (24 atoms, 48 k-points, light settings) to 97 s (48 atoms, 32 k-points, light settings) on 16 vCPUs (AMD EPYC), summing to 7.9 min.", "Our DFT code, r²SCAN+U search for the lowest filling of the orbitals, 2 runs (12 atoms, 3×3×3 k-mesh, spin-polarised, light settings): 14 s to 1.7 min each on 4 vCPUs (AMD EPYC).", "Our DFT code, r²SCAN+U relaxation (12 atoms, 5×5×5 k-mesh, spin-polarised, 6 steps): 51 s on 16 vCPUs (AMD EPYC).", "Our DFT code, r²SCAN+U single point with band energies, 2 runs (12 atoms, 6×6×6 k-mesh, spin-polarised): 23 s (bands at 33 k-points) and 30 s (bands at 95 k-points) on 16 vCPUs (AMD EPYC).", "Our DFT code, r²SCAN+U single point with band energies (12 atoms, 6×6×6 k-mesh, bands at 14 k-points, spin-polarised): 44 s on 4 vCPUs (AMD EPYC).", "Together these used 3.5 vCPU-hours."]}}